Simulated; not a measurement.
{"material": "amorphous As₄₅S₃₄Se₂₁", "family": "selector and phase-change alloys", "design": {"base": "As", "second": "Se", "second_percent": 21, "third": "S", "third_percent": 34, "fourth": null, "fourth_percent": 0}, "nominal_atomic_percent": {"As": 45.0, "S": 34.0, "Se": 21.0}, "method": "One cell of this glass, which learned potentials quenched from the melt and DFT then relaxed. One cell's values scatter about the glass's. The melts were cooled under a load, which was chosen to bring six trial glasses near their measured densities. So fast a quench leaves more disorder than a real glass has, and the composition may really crystallise or unmix. VASP then calculated the cells in r²SCAN+rVV10 at one k-point, without spin. A learned potential proposes how the ions follow a strain or a field, and directions in which it slides are pinned. That can leave one cell's modulus a fifth too high. The moduli are Voigt's averages, an upper bound. Neighbours are counted within 0.4 Å of the sum of their covalent radii but not across four-membered rings, and their means are over the atoms. The mean bond length averages each kind of bond's median. The formation energy is from the elements' crystals and molecules, with no correction. The electrons' responses are plain r²SCAN's. The spectrum is of independent electrons on a finer mesh, with the empty bands raised by HSE06's shift. Tauc's line is fitted where α is 100,000 to 400,000 per cm. The index is at 1550 nm, from that spectrum alone. The index leaves out the defects' absorption, below the Tauc gap or under 0.25 eV in r²SCAN. A nearly gapless cell's index can be a fifth from the others'.", "check_against_measurements": {"summary": "Against measurements on chalcogenide films and glasses, this method's mean error, and its root-mean-square error in a change, were: density 3% low and 4% (32 cases, and 1 with no value); Young's modulus 14% low and 20% (32 cases); index 7% high and 11% (18 cases); dielectric constant κ 4% high and 24% (8 cases, and 2 with no value); Tauc gap 22% low and 29% (27 cases). Over amorphous materials of all sorts, they were 1% high and 2% for 50 bond lengths, and 1% high and 13% for 53 coordination numbers. Between like materials the Tauc gap did no better than predicting no change. There were too few cases to judge dielectric constant κ. No formation energy or thermal conductivity was compared.", "properties": {"density": {"bar": "met", "least_change_taken_as_resolved": "10%"}, "Young's modulus": {"bar": "missed, with an error in a change of 20%, against a bar of 13% and 44% for predicting no change", "least_change_taken_as_resolved": "22%"}, "refractive index": {"bar": "missed, with an error in a change of 11%, against a bar of 3.5% and 22% for predicting no change", "least_change_taken_as_resolved": "13%"}, "mean bond length": {"bar": "missed, with an error in a change of 2.7% among films, against a bar of 2% and 22% for predicting no change", "least_change_taken_as_resolved": "4%"}, "mean coordination number": {"bar": "missed, with an error in a change of 13% (15% among films), against a bar of 10% and 69% for predicting no change", "least_change_taken_as_resolved": "17%"}}, "failed": {"Tauc gap, between like materials": "an error in a change of 29%, against a bar of 9% and 24% for predicting no change"}}, "atoms_in_the_cell": {"As": 44, "S": 33, "Se": 21}, "density_g_per_cm3": 3.683, "youngs_modulus_gpa": 14.627, "mean_coordination": 2.429, "mean_bond_length_angstrom": 2.352, "formation_energy_ev_per_atom": -0.04, "static_dielectric_constant": 10.568, "refractive_index": 2.692, "tauc_gap_ev": 1.737, "bulk_modulus_gpa": 14.545, "shear_modulus_gpa": 5.489, "electronic_dielectric_constant": 7.044, "hse06_gap_between_levels_at_gamma_ev": 1.508, "failures": [], "structure_from_the_learned_potential": {"cubic_cell_side_angstrom": 13.968, "positions_angstrom": {"As": [[7.212, 12.7, 1.408], [10.053, 4.116, 5.651], [2.448, 4.571, 12.298], [2.907, 10.796, 9.802], [10.867, 4.728, 1.977], [4.754, 13.81, 10.042], [5.555, 10.474, 12.199], [10.143, 10.572, 8.847], [12.053, 7.854, 8.534], [12.069, 12.055, 5.044], [6.987, 11.713, 8.602], [8.26, 3.235, 13.553], [6.4, 4.409, 6.028], [11.09, 11.75, 11.929], [12.935, 0.621, 3.565], [7.416, 9.406, 7.542], [8.975, 5.64, 10.901], [5.435, 7.464, 5.306], [0.05, 6.704, 13.513], [8.971, 10.992, 0.983], [4.152, 11.375, 0.824], [3.078, 10.696, 3.987], [3.487, 5.402, 7.644], [0.634, 2.708, 1.1], [1.756, 11.603, 6.638], [13.845, 9.664, 8.316], [5.438, 7.593, 2.808], [3.017, 5.641, 1.871], [13.039, 7.665, 3.092], [2.143, 1.845, 4.774], [11.331, 3.479, 8.939], [8.277, 8.675, 12.571], [6.588, 4.396, 8.539], [6.092, 1.001, 8.268], [8.569, 12.204, 4.61], [0.175, 13.121, 13.654], [11.214, 0.941, 11.033], [3.752, 1.626, 7.475], [3.842, 13.819, 0.447], [3.33, 4.74, 4.217], [11.033, 8.599, 0.236], [5.88, 0.512, 13.014], [0.066, 1.532, 12.931], [0.125, 5.392, 8.549]], "S": [[11.533, 9.525, 12.166], [12.905, 6.507, 6.923], [5.29, 6.265, 8.738], [4.005, 2.619, 3.785], [5.74, 11.351, 2.491], [0.154, 4.665, 12.528], [1.217, 3.859, 4.913], [8.101, 7.704, 10.552], [3.32, 10.275, 7.652], [4.768, 1.665, 11.379], [9.716, 2.47, 10.209], [8.136, 13.831, 3.057], [1.124, 10.127, 5.008], [11.237, 2.602, 6.865], [12.478, 12.542, 2.826], [12.956, 6.562, 10.138], [6.141, 8.679, 13.425], [9.529, 9.757, 6.796], [9.087, 12.554, 8.684], [13.224, 12.599, 11.666], [3.191, 7.83, 2.693], [5.324, 5.366, 2.367], [2.206, 11.294, 2.008], [2.817, 0.095, 8.849], [8.649, 5.293, 8.635], [13.467, 13.805, 5.631], [6.355, 2.261, 0.434], [11.061, 3.322, 3.79], [7.402, 6.355, 5.478], [10.293, 13.389, 5.457], [3.106, 12.68, 5.122], [2.02, 6.646, 8.838], [11.807, 1.881, 13.054]], "Se": [[10.501, 12.678, 0.116], [12.934, 1.769, 9.567], [10.709, 6.873, 3.095], [8.022, 2.786, 5.442], [8.486, 4.794, 1.452], [2.891, 3.089, 0.391], [7.057, 4.691, 12.021], [2.421, 12.966, 12.651], [13.081, 9.313, 1.347], [0.906, 9.533, 10.44], [6.181, 13.105, 6.783], [12.293, 11.557, 8.34], [2.948, 6.668, 13.086], [4.553, 9.166, 10.459], [1.227, 0.772, 2.54], [9.646, 10.493, 3.213], [11.51, 6.439, 13.308], [3.085, 3.391, 8.948], [7.925, 10.831, 11.571], [0.124, 5.856, 1.866], [6.327, 9.704, 5.437]]}}, "structure_relaxed_by_dft": {"cubic_cell_side_angstrom": 13.944, "positions_angstrom": {"As": [[7.195, 12.609, 1.281], [10.011, 4.062, 5.677], [2.538, 4.717, 12.344], [2.966, 10.795, 9.717], [10.8, 4.651, 2.005], [4.677, 13.823, 10.002], [5.599, 10.432, 12.105], [10.223, 10.715, 8.804], [12.03, 7.849, 8.463], [12.091, 11.989, 4.939], [7.009, 11.773, 8.646], [8.286, 3.187, 13.551], [6.347, 4.422, 6.066], [11.147, 11.664, 11.884], [12.948, 0.542, 3.4], [7.443, 9.44, 7.569], [9.063, 5.569, 10.872], [5.394, 7.54, 5.386], [0.09, 6.742, 13.582], [8.96, 10.879, 0.88], [4.181, 11.327, 0.758], [3.105, 10.74, 3.936], [3.585, 5.29, 7.752], [0.671, 2.75, 1.053], [1.77, 11.666, 6.581], [13.817, 9.696, 8.189], [5.241, 7.653, 2.876], [2.906, 5.616, 1.969], [12.945, 7.644, 3.139], [1.998, 1.95, 4.932], [11.242, 3.382, 8.946], [8.323, 8.582, 12.485], [6.666, 4.259, 8.576], [5.894, 1.004, 8.101], [8.567, 12.184, 4.463], [0.232, 13.182, 13.619], [11.13, 0.918, 11.117], [3.475, 1.558, 7.487], [3.902, 13.778, 0.401], [3.14, 4.87, 4.339], [11.042, 8.522, 0.248], [5.895, 0.532, 12.885], [0.106, 1.598, 12.861], [0.174, 5.426, 8.532]], "S": [[11.546, 9.435, 12.138], [12.928, 6.504, 6.878], [5.327, 6.081, 8.983], [3.926, 2.734, 4.093], [5.744, 11.311, 2.469], [0.238, 4.72, 12.526], [1.062, 3.93, 5.128], [8.17, 7.621, 10.464], [3.325, 10.289, 7.573], [4.75, 1.725, 11.318], [9.624, 2.425, 10.258], [8.221, 13.761, 2.857], [1.166, 10.154, 4.973], [11.07, 2.459, 6.907], [12.6, 12.384, 2.741], [12.963, 6.621, 10.102], [6.179, 8.645, 13.338], [9.529, 9.836, 6.799], [9.093, 12.661, 8.658], [13.24, 12.606, 11.635], [2.968, 7.796, 2.852], [5.219, 5.402, 2.549], [2.23, 11.258, 1.933], [2.651, 0.032, 8.953], [8.705, 5.189, 8.607], [13.438, 13.761, 5.524], [6.345, 2.245, 0.389], [11.081, 3.306, 3.839], [7.343, 6.38, 5.529], [10.3, 13.358, 5.306], [3.106, 12.745, 5.053], [2.072, 6.662, 8.758], [11.833, 1.889, 13.128]], "Se": [[10.51, 12.576, 0.082], [12.829, 1.621, 9.584], [10.617, 6.826, 3.081], [7.938, 2.855, 5.27], [8.41, 4.673, 1.528], [2.961, 3.117, 0.402], [7.134, 4.719, 12.041], [2.461, 12.95, 12.591], [13.082, 9.246, 1.339], [0.921, 9.562, 10.299], [6.086, 12.969, 6.766], [12.36, 11.663, 8.234], [2.868, 6.834, 13.204], [4.593, 9.14, 10.351], [1.274, 0.81, 2.451], [9.586, 10.386, 3.113], [11.508, 6.342, 13.337], [3.005, 3.313, 9.038], [7.968, 10.737, 11.46], [0.093, 5.824, 1.97], [6.404, 9.731, 5.435]]}}, "run_times": ["melt and quench on a learned NEP in LAMMPS, and an anneal on PET-MAD-S 1.6, 6 runs (98 to 102 atoms): 1,159 to 1,273 s each on 4 vCPUs (AMD EPYC).", "r²SCAN+rVV10 relaxation in VASP, 6 runs (98 to 102 atoms): 500 to 2,046 s each on 16 vCPUs (AMD EPYC).", "r²SCAN response to a field in VASP, 4 runs (98 to 102 atoms): 1,562 to 3,078 s each on 16 vCPUs (AMD EPYC).", "r²SCAN+rVV10 force constants in VASP, 4 runs (98 to 102 atoms): 478 to 839 s each on 16 vCPUs (AMD EPYC, Intel Xeon).", "r²SCAN+rVV10 elastic constants in VASP, 6 runs (98 to 102 atoms): 805 to 995 s each on 16 vCPUs (AMD EPYC).", "HSE06 levels in VASP, 4 runs (98 to 102 atoms): 187 to 230 s each on 16 vCPUs (AMD EPYC).", "r²SCAN optical spectrum in VASP, 4 runs (98 to 102 atoms): 520 to 703 s each on 16 vCPUs (AMD EPYC)."]}